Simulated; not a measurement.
{"formula": "CoNi2ZnN", "space_group": "P4/mmm", "property": "magnetic ground state among collinear orders", "method": {"name": "r²SCAN", "program": "dft", "known_error": "On metals of V to Ni other than oxides and halides in our tests, it told rightly whether a magnet has a net moment or is an antiferromagnet in 82 of 96, made strong magnets' net moments 14% too large on average, and gave moments to 13 of 22 that have no magnetic order. Its competing phases and elements may have used any of our builds. Put on one zero, their energies agreed within 0.13 meV per atom in nine of ten, but about one magnetic run in fifty ended in another state."}, "notes": ["The moments are spins alone, and a site's is that within a sphere whose radius is about 0.4 of its atom's shortest bond.", "Moments that are too large can reverse the polarisation's sign, as they do in iron.", "In our tests r²SCAN made most magnetic metals' net moments too large, a few by over half. A weak moment can be several times too large, and even a large one may not be real."], "caution": "Some of these results are doubtful; see the notes after them.", "values": {"magnetic_order": "ferromagnetic", "kind_of_order_is_decided_in_this_method": true, "net_moment_μB_per_formula_unit": 1.76, "magnetisation_T": 0.4, "site_moments_μB": {"Co": 1.37, "Ni": 0.15, "N": 0.11}, "spin_polarisation_at_fermi_level_percent": -6, "list_of_orders": [{"order": "parallel spins", "energy_meV_per_magnetic_atom": 0}, {"order": "spins opposed in half of the Co–Co pairs at 3.68 Å and none at 3.75 Å", "energy_meV_per_magnetic_atom": 51}, {"order": "spins opposed in all of the Co–Co pairs at 3.68 Å and all at 3.75 Å", "energy_meV_per_magnetic_atom": 61}, {"order": "spins opposed in all of the Co–Co pairs at 3.68 Å and none at 3.75 Å", "energy_meV_per_magnetic_atom": 84}]}, "structure": {"cell": {"a": 3.753, "c": 3.681}, "sites": [["Co", "1a", 0, 0, 0], ["Ni", "2e", 0, 0.5, 0.5], ["Zn", "1c", 0.5, 0.5, 0], ["N", "1b", 0, 0, 0.5]], "relaxed_in": "r²SCAN", "starting_structure": "a calculated one from the Alexandria database"}, "ground_state": {"method": "r²SCAN", "program": "dft", "energy_above_hull_meV_per_atom": 0}, "notes_on_the_results": {"notes": ["By their coarse meshes of k-points, the list's energies can be several meV off.", "The polarisation is averaged over about 0.1 eV, and is negative since it favours the minority spin.", "The pairs that N bridges at over 140° are Co–N–Co at 3.68 Å (180°).", "This is the lowest state found from eight collinear starts. The list's distances and energies, per Co, are from rougher runs with fewer k-points, on the structure relaxed from parallel spins. With the full k-points, and relaxed only where that promised a gain, the best other state of short period (spins opposed in all of the pairs at 3.68 Å and all at 3.75 Å) lies 59 meV per Co higher. An order that turns over less often, as with two layers up and two down, or unevenly, as with one spin in four, lies closer to parallel spins, at +51 meV per Co in the rougher runs, but isn't counted as the best other state. The list leaves out further states, from +98 up."]}}